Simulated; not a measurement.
{"material": "amorphous Si₀.₇Y₀.₃O₁.₈₅ on 4H-SiC", "family": "amorphous insulators on GaN and silicon carbide", "design": {"channel": "4H-SiC", "host": "Si", "guest": "Y", "share": 0.3, "nitrogen": 0}, "what": "one cell of amorphous Si₀.₇Y₀.₃O₁.₈₅", "formula": "Y12O74Si28", "method": "Quenched from the melt with the learned potential PET-MAD, which also gave the vibrations, and relaxed with its cell in r²SCAN (our DFT code). The gap with vibrations is from one snapshot, so its difference from the gap at rest is noisy. A gap is at Γ. It passes over one filled level for every 20 anions, and up to as many empty ones that are spread over fewer than ten atoms. The optical permittivity is from r²SCAN in VASP.", "check_against_measurements": {"summary": "Barriers for holes were compared with 18 photoemission values from three groups, mostly of simple oxides on GaN. A change of insulator within one group's values was 0.63 eV off, against 1.03 eV for predicting no change, but among the metal oxides alone it was hardly better than predicting no change. Barriers for electrons failed the same check (1.6 eV off, no better than no change), and oxynitrides, the interface's own dipole and the other properties are unchecked.", "properties": {"barrier for holes": {"bar": "missed, with an error in a change of 0.63 eV, where 0.5 was allowed and predicting no change gives 1.03", "least_change_taken_as_resolved": "0.65 eV"}}, "failed": {"barrier for electrons": "an error in a change of 1.63 eV, against a bar of 0.50 and 1.60 for predicting no change"}}, "known_limit": "Against 12 measured cases on GaN and SiC, ten of this method's conduction edges were within about 0.8 eV, as often high as low. MgO's was about 3 eV too low, and that of an oxide of Al and Ti 1.5 eV too high. So a change in the barrier for electrons between insulators was no better than predicting none.", "caveats": ["By our own rule, a cell is partly crystallised if its cations' strongest Bragg peak is over half a perfect crystal's. Glassy ones have 0.15 to 0.4 of it, and some lie between.", "The hybrid's gaps of these glasses can miss those of real films by about 2 eV either way. Silica's is 9.9 eV against a measured 8.9 (Afanas'ev and Stesmans, 2000), and MgO's barriers on GaN are 2.3 eV for holes and 0.1 for electrons, against a measured 1.2 and 2.8 (Supardan and colleagues, 2019)."], "quench_ps": 13.8, "partly_crystallised": false, "density_g_cm3": 3.095, "optical_permittivity_zz": 2.581, "gap_ev": {"r2scan": 4.826, "hse06": 5.94, "dielectric_dependent_pbe0": 8.024, "dielectric_dependent_pbe0_with_vibrations": 7.589}, "cations": {"Si": {"anions_around": 4.036, "median_bond_angstrom": 1.629}, "Y": {"anions_around": 6.167, "median_bond_angstrom": 2.296}}, "largest_force_left_ev_angstrom": 0.025, "structure_from_learned_potential": {"lattice_angstrom": [[11.78, 0.0, 0.0], [0.0, 11.78, 0.0], [0.0, 0.0, 11.78]], "sites_fractional": [["O", 0.6633, 0.0199, 0.2225], ["Si", 0.398, 0.8661, 0.1306], ["O", 0.0887, 0.6269, 0.1188], ["O", 0.7774, 0.577, 0.2328], ["Si", 0.7804, 0.3446, 0.9071], ["O", 0.6235, 0.8078, 0.5367], ["Y", 0.8996, 0.6976, 0.1667], ["O", 0.0104, 0.4443, 0.1656], ["Si", 0.1384, 0.5111, 0.1989], ["O", 0.1457, 0.0801, 0.1544], ["O", 0.4961, 0.85, 0.0404], ["Si", 0.5527, 0.8007, 0.4167], ["O", 0.1813, 0.3782, 0.2652], ["Y", 0.4901, 0.9136, 0.6538], ["O", 0.7177, 0.131, 0.0364], ["O", 0.6726, 0.1994, 0.4771], ["Si", 0.8465, 0.5866, 0.8692], ["Si", 0.9453, 0.1965, 0.7626], ["O", 0.2731, 0.1759, 0.6353], ["Y", 0.1693, 0.1583, 0.3389], ["O", 0.3997, 0.5661, 0.9621], ["O", 0.0472, 0.867, 0.1456], ["O", 0.9113, 0.2381, 0.637], ["O", 0.6461, 0.3254, 0.9043], ["O", 0.2696, 0.5195, 0.1389], ["Y", 0.4429, 0.7304, 0.9132], ["O", 0.2916, 0.94, 0.0746], ["O", 0.3445, 0.9664, 0.7684], ["Y", 0.3365, 0.6327, 0.3111], ["O", 0.3298, 0.1635, 0.0472], ["O", 0.0697, 0.2493, 0.7981], ["Y", 0.8674, 0.5255, 0.3927], ["O", 0.2512, 0.3742, 0.8283], ["O", 0.8679, 0.2788, 0.419], ["O", 0.3187, 0.7828, 0.6721], ["O", 0.3972, 0.4565, 0.3449], ["O", 0.1226, 0.8944, 0.7303], ["Si", 0.2483, 0.8657, 0.7685], ["Y", 0.9534, 0.9157, 0.661], ["O", 0.847, 0.365, 0.0272], ["O", 0.0704, 0.4606, 0.7278], ["Si", 0.3497, 0.4409, 0.7485], ["Si", 0.937, 0.1968, 0.5078], ["O", 0.9096, 0.5723, 0.9944], ["Si", 0.7321, 0.2765, 0.3804], ["Si", 0.7397, 0.7252, 0.5592], ["Y", 0.6112, 0.5497, 0.3026], ["O", 0.4214, 0.3673, 0.0705], ["O", 0.9768, 0.5678, 0.5485], ["O", 0.4646, 0.2351, 0.5287], ["O", 0.4621, 0.202, 0.8352], ["Si", 0.2353, 0.0631, 0.0482], ["O", 0.6184, 0.275, 0.688], ["O", 0.7959, 0.8787, 0.8051], ["Si", 0.4131, 0.2429, 0.1257], ["Si", 0.5496, 0.3004, 0.8066], ["O", 0.5325, 0.1837, 0.1434], ["O", 0.8503, 0.8014, 0.5668], ["O", 0.3343, 0.391, 0.6229], ["Si", 0.2667, 0.6564, 0.6375], ["Si", 0.3381, 0.9147, 0.3685], ["O", 0.8274, 0.9178, 0.344], ["Si", 0.1117, 0.3779, 0.8272], ["Si", 0.0256, 0.0011, 0.1618], ["O", 0.4856, 0.5642, 0.1684], ["O", 0.5738, 0.063, 0.6265], ["O", 0.8068, 0.4599, 0.8333], ["O", 0.9368, 0.6305, 0.7737], ["O", 0.0278, 0.8926, 0.4718], ["O", 0.7477, 0.6791, 0.8967], ["O", 0.9382, 0.0622, 0.7796], ["O", 0.4487, 0.8883, 0.4582], ["Si", 0.938, 0.9689, 0.4036], ["Si", 0.3066, 0.3609, 0.3235], ["O", 0.4184, 0.9216, 0.2534], ["O", 0.066, 0.1976, 0.4765], ["O", 0.0584, 0.4117, 0.9488], ["O", 0.8956, 0.0609, 0.5026], ["O", 0.4763, 0.4188, 0.7935], ["Si", 0.3972, 0.5042, 0.0825], ["O", 0.7858, 0.8461, 0.1374], ["Si", 0.0218, 0.5783, 0.6756], ["Si", 0.3356, 0.2679, 0.5604], ["O", 0.1769, 0.0597, 0.9284], ["Si", 0.729, 0.9034, 0.2465], ["O", 0.941, 0.0481, 0.0701], ["Si", 0.7099, 0.7712, 0.7966], ["O", 0.1553, 0.5807, 0.3184], ["O", 0.6987, 0.4079, 0.3827], ["O", 0.1288, 0.6676, 0.6651], ["O", 0.7219, 0.227, 0.2525], ["Si", 0.6627, 0.1421, 0.1596], ["O", 0.2613, 0.7892, 0.8847], ["O", 0.8455, 0.2352, 0.8516], ["Y", 0.292, 0.1466, 0.8099], ["O", 0.5004, 0.6788, 0.3909], ["O", 0.9525, 0.6779, 0.3359], ["O", 0.3316, 0.7447, 0.1435], ["O", 0.2732, 0.6303, 0.5071], ["Y", 0.0952, 0.7121, 0.4405], ["O", 0.0043, 0.0362, 0.2979], ["O", 0.2718, 0.291, 0.4394], ["Si", 0.9586, 0.4463, 0.039], ["O", 0.6339, 0.8246, 0.3101], ["O", 0.3252, 0.576, 0.7347], ["Si", 0.5833, 0.191, 0.5821], ["O", 0.7165, 0.6841, 0.6889], ["O", 0.3505, 0.2487, 0.2493], ["O", 0.2555, 0.8063, 0.3633], ["Y", 0.8245, 0.0275, 0.9401], ["O", 0.7314, 0.6251, 0.4677], ["O", 0.2781, 0.0304, 0.397], ["Y", 0.1746, 0.7689, 0.0541], ["O", 0.5757, 0.8093, 0.7986]]}, "structure_after_r2scan": {"lattice_angstrom": [[11.697, -0.095, -0.029], [-0.095, 11.94, 0.001], [-0.029, 0.001, 11.67]], "sites_fractional": [["O", 0.6676, 0.0203, 0.2216], ["Si", 0.4029, 0.8779, 0.1308], ["O", 0.0925, 0.6299, 0.1183], ["O", 0.7746, 0.5766, 0.2328], ["Si", 0.78, 0.3458, 0.9051], ["O", 0.6277, 0.8073, 0.538], ["Y", 0.8957, 0.6971, 0.1641], ["O", 0.0081, 0.4506, 0.1679], ["Si", 0.1393, 0.5143, 0.1981], ["O", 0.1411, 0.08, 0.1529], ["O", 0.5042, 0.8701, 0.0425], ["Si", 0.5527, 0.7983, 0.4192], ["O", 0.1815, 0.3833, 0.2602], ["Y", 0.4937, 0.9106, 0.658], ["O", 0.7115, 0.1321, 0.0321], ["O", 0.6672, 0.1996, 0.4744], ["Si", 0.8467, 0.5857, 0.8689], ["Si", 0.9436, 0.1985, 0.7603], ["O", 0.2641, 0.1814, 0.637], ["Y", 0.1732, 0.1491, 0.3405], ["O", 0.4079, 0.5625, 0.96], ["O", 0.0448, 0.8683, 0.1412], ["O", 0.9113, 0.237, 0.6323], ["O", 0.6449, 0.3266, 0.9059], ["O", 0.2724, 0.5244, 0.1369], ["Y", 0.4502, 0.732, 0.9325], ["O", 0.2923, 0.9472, 0.0788], ["O", 0.3468, 0.9675, 0.7671], ["Y", 0.3385, 0.633, 0.3091], ["O", 0.3207, 0.1699, 0.0419], ["O", 0.0678, 0.2523, 0.7999], ["Y", 0.8699, 0.5279, 0.3912], ["O", 0.2521, 0.3792, 0.8285], ["O", 0.8673, 0.2666, 0.4115], ["O", 0.3216, 0.7836, 0.6732], ["O", 0.3977, 0.4553, 0.3429], ["O", 0.1251, 0.8895, 0.7352], ["Si", 0.2531, 0.864, 0.7709], ["Y", 0.9567, 0.9155, 0.6648], ["O", 0.8478, 0.3648, 0.0264], ["O", 0.0675, 0.4605, 0.7277], ["Si", 0.3518, 0.4428, 0.7469], ["Si", 0.9364, 0.1905, 0.504], ["O", 0.9101, 0.5707, 0.9948], ["Si", 0.7306, 0.2744, 0.3776], ["Si", 0.7418, 0.7237, 0.5606], ["Y", 0.6105, 0.5458, 0.3092], ["O", 0.4238, 0.3681, 0.0753], ["O", 0.9782, 0.57, 0.5484], ["O", 0.4597, 0.2329, 0.5322], ["O", 0.4603, 0.2036, 0.836], ["Si", 0.2312, 0.0642, 0.0466], ["O", 0.6194, 0.2722, 0.6881], ["O", 0.7973, 0.8762, 0.8066], ["Si", 0.4092, 0.2426, 0.1239], ["Si", 0.5492, 0.3007, 0.8058], ["O", 0.5232, 0.1738, 0.1406], ["O", 0.8547, 0.7981, 0.5707], ["O", 0.333, 0.3929, 0.6203], ["Si", 0.2711, 0.6574, 0.6384], ["Si", 0.3389, 0.9128, 0.3711], ["O", 0.8248, 0.9116, 0.3463], ["Si", 0.1122, 0.3798, 0.8275], ["Si", 0.0206, 0.9995, 0.1598], ["O", 0.4886, 0.5669, 0.1696], ["O", 0.5728, 0.0623, 0.6267], ["O", 0.8058, 0.4608, 0.8313], ["O", 0.9386, 0.6311, 0.7747], ["O", 0.0295, 0.8919, 0.4725], ["O", 0.7502, 0.6776, 0.8996], ["O", 0.936, 0.0655, 0.7776], ["O", 0.4476, 0.8817, 0.4622], ["Si", 0.937, 0.9644, 0.4047], ["Si", 0.3042, 0.3611, 0.3214], ["O", 0.4197, 0.9281, 0.2571], ["O", 0.0664, 0.1928, 0.4732], ["O", 0.0615, 0.4143, 0.9511], ["O", 0.8949, 0.0559, 0.5032], ["O", 0.4791, 0.4175, 0.7894], ["Si", 0.4006, 0.5038, 0.0825], ["O", 0.7821, 0.8419, 0.1377], ["Si", 0.0237, 0.5786, 0.6769], ["Si", 0.3312, 0.2699, 0.5613], ["O", 0.1732, 0.0536, 0.9256], ["Si", 0.7266, 0.9021, 0.2456], ["O", 0.9332, 0.0461, 0.0698], ["Si", 0.7109, 0.7684, 0.7996], ["O", 0.1566, 0.5815, 0.3195], ["O", 0.7053, 0.4057, 0.3839], ["O", 0.1333, 0.6656, 0.6698], ["O", 0.7115, 0.2298, 0.2479], ["Si", 0.6568, 0.1396, 0.1565], ["O", 0.2702, 0.7903, 0.8885], ["O", 0.8428, 0.2388, 0.847], ["Y", 0.2912, 0.143, 0.8095], ["O", 0.5015, 0.6763, 0.395], ["O", 0.9539, 0.6799, 0.3337], ["O", 0.3434, 0.7517, 0.133], ["O", 0.276, 0.6355, 0.5062], ["Y", 0.097, 0.7142, 0.44], ["O", 0.0017, 0.0317, 0.2974], ["O", 0.2689, 0.2909, 0.4376], ["Si", 0.9592, 0.4475, 0.0391], ["O", 0.6273, 0.8269, 0.3085], ["O", 0.3312, 0.5762, 0.7323], ["Si", 0.5804, 0.1893, 0.5823], ["O", 0.7151, 0.6826, 0.6909], ["O", 0.3455, 0.2478, 0.2483], ["O", 0.2554, 0.8056, 0.3554], ["Y", 0.8176, 0.03, 0.9355], ["O", 0.7321, 0.6252, 0.4679], ["O", 0.2786, 0.0249, 0.4057], ["Y", 0.1758, 0.7728, 0.0547], ["O", 0.5767, 0.8058, 0.805]]}, "run_times": ["r²SCAN and HSE06 on the channel's crystal in our DFT code (8 atoms): 8 s on 16 vCPUs (Intel Xeon).", "melt, quench and vibrations of the glass with PET-MAD, 6 runs (114 atoms): 1,018 to 1,078 s each on 4 vCPUs (Intel Xeon).", "r²SCAN relaxation of the glass in our DFT code, 6 runs (114 atoms): 362 to 572 s each on 16 vCPUs (AMD EPYC, Intel Xeon).", "levels of the glass in our DFT code, once with HSE06 and twice with dielectric-dependent PBE0, 6 runs (114 atoms): 192 to 746 s each on 16 vCPUs (AMD EPYC, Intel Xeon).", "melt and quench of the insulator on the channel with PET-MAD, 10 runs (277 atoms): 970 to 1,846 s each on 16 vCPUs (AMD EPYC, Intel Xeon).", "r²SCAN relaxation of the stack in our DFT code, 10 runs (373 atoms): 137 to 242 s each on 16 vCPUs (AMD EPYC, Intel Xeon)."]}